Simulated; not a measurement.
{"formula": "CsAgCu2I4", "space_group": "I222", "property": "relaxed structure and formation energy", "method": {"name": "r²SCAN+rVV10", "program": "our DFT code"}, "notes": ["A learned potential took the relaxation's first steps, and DFT finished it. No distortion of lower symmetry was looked for, except any that an order of spins or orbitals brings, so the crystal may be unstable against one.", "The values with spin–orbit coupling rest on a further run, with no atom moved. All the others leave it out. In our tests on six compounds, our DFT code and VASP differed by 0.01 eV per atom on average in the coupling's effect on the formation energy.", "The hull is built from a list of measured and predicted phases of these elements, in the same method. Most of those were relaxed by a learned potential and then loosely by DFT, which in a few left the potential's cell as it was.", "In our tests the cohesive energies of 22 transition metals missed by 0.4 eV per atom on average, and a compound carries its elements' errors in proportion.", "The formation energy is relative to bcc Cs, fcc Ag, fcc Cu and solid I₂.", "Our list of phases has no other structure of this formula, so none was compared.", "r²SCAN binds monovalent Cu in halides too weakly against divalent Cu and the metal, by 0.3 to 0.5 eV for each Cu atom in our tests against measurement. So it makes the real CuCl, CuBr and CuI unstable, and halides with less Cu too stable.", "r²SCAN+rVV10 puts Cu's and Ag's filled d levels too high, so such a compound's gap is typically 1 to 2 eV too narrow, and can close."], "structure": {"cell": {"a": 7.305, "b": 8.994, "c": 9.102}, "sites": [["Cs", "2a", 0, 0, 0], ["Ag", "2c", 0, 0, 0.5], ["Cu", "4j", 0, 0.5, 0.1379], ["I", "8k", 0.2469, 0.1736, 0.3281]], "relaxed_in": "r²SCAN+rVV10", "before_relaxation": {"source": "a calculated one from the Alexandria database", "space_group": "I222", "cell": {"a": 7.42, "b": 9.425, "c": 9.675}, "sites": [["Cs", "2a", 0, 0, 0], ["Ag", "2c", 0, 0, 0.5], ["Cu", "4j", 0, 0.5, 0.1339], ["I", "8k", 0.2468, 0.1639, 0.3333]]}}, "values": {"formation_energy_eV_per_atom": -0.544, "energy_above_hull_meV_per_atom": 75, "cohesive_energy_eV_per_atom": 2.8, "band_gap_eV": 2.59, "gap_is_direct": false, "least_direct_gap_eV": 2.92, "density_g_per_cm3": 4.86, "volume_Å3_per_atom": 37.38, "magnetic_order": "none", "formation_energy_with_spin_orbit_eV_per_atom": -0.53, "band_gap_with_spin_orbit_eV": 2.57, "least_direct_gap_with_spin_orbit_eV": 2.86, "dimensions_of_bonding": 3, "is_polar": false, "nearest_neighbours_Å": {"Cu–I": 2.44, "Ag–I": 2.85, "Cs–I": 3.81}, "neighbours": {"Cs": "8 I (4 at 3.81 and 4 at 3.82 Å)", "Ag": "4 I at 2.85 Å [AgI₄ tetrahedron, angles 102 to 114°]", "Cu": "2 I at 2.44 Å and 1 Cu at 2.51 Å", "I": "1 Cu at 2.44 Å, 1 Ag at 2.85 Å (Cu–I–Ag 93°) and 2 Cs at 3.81 and 3.82 Å"}, "shortest_distances_of_other_pairs_Å": {"Ag–Cu": 3.86}, "lowest_mixture_of_other_formulas": [{"formula": "Cu4I5", "space_group": "I-4", "share_of_atoms": 0.375, "formation_energy_eV_per_atom": -0.215, "structure_is_from": "OQMD"}, {"formula": "CsAg2I3", "space_group": "Pnma", "share_of_atoms": 0.375, "formation_energy_eV_per_atom": -0.788, "structure_is_from": "the Materials Project"}, {"formula": "Cs3Cu2I5", "space_group": "Pnma", "share_of_atoms": 0.208, "formation_energy_eV_per_atom": -1.163, "structure_is_from": "the Materials Project"}, {"formula": "Cu", "share_of_atoms": 0.042}], "energy_above_that_mixture_meV_per_atom": 75}, "notes_on_the_results": {"notes": ["No moments survive from a start with parallel spins.", "The band gap is indirect, from the zone-boundary point k = (0, 0, 1) to Γ. The least direct gap lies at Γ. Here k is in the reciprocal axes of the conventional cell."], "on_the_method": {"known_error": "On compounds with a large volume per atom in our tests, it missed measured formation enthalpies by 0.06 eV per atom and volumes by 1.7% on average. Its competing phases and elements may have used any of our builds. Put on one zero, their energies agreed within 0.13 meV per atom in nine of ten, but about one magnetic run in fifty ended in another state."}}, "run_times": {"relaxation_and_ground_state": ["The learned potential PET-MAD, first guess at the structure, which DFT may not use (8 atoms): 11 s on 4 vCPUs (AMD EPYC).", "Our DFT code, r²SCAN+rVV10 single point, 2 runs (8 atoms, 3×3×3 k-mesh): 13 s and 25 s (spin-polarised) on 4 vCPUs (Intel Xeon).", "Our DFT code, r²SCAN+rVV10 relaxation (8 atoms, 3×3×3 k-mesh, 7 steps): 32 s on 4 vCPUs (Intel Xeon).", "Our DFT code, r²SCAN+rVV10 relaxation (8 atoms, 5×5×5 k-mesh, 4 steps): 20 s on 16 vCPUs (Intel Xeon).", "Our DFT code, r²SCAN+rVV10 single point with band energies, 2 runs (8 atoms, 32 k-points): 17 s (bands at 8 k-points) and 36 s (bands at 53 k-points) on 4 vCPUs (Intel Xeon).", "Our DFT code, r²SCAN+rVV10+SOC single point with band energies (8 atoms, 3×3×3 k-mesh, bands at 11 k-points): 27 s on 16 vCPUs (Intel Xeon).", "Together these used 21 vCPU-minutes."]}}